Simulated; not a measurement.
{"formula": "CsAuSe2", "space_group": "Cmcm", "property": "electric field gradients and quadrupole couplings", "method": {"name": "r²SCAN+rVV10", "program": "dft", "known_error": "These runs use's own PAW data, which differ from the ground state's."}, "notes": ["The gradients are for atoms at rest. Vzz is the tensor's principal value of largest size. A coupling is the size of eQVzz/h, for the isotope's tabulated quadrupole moment Q (Stone, IAEA, INDC(NDS)-0833, 2021).", "Spin–orbit coupling is left out, which can move the gradients at and beside Au. In our tests it moved some heavy elements' by next to nothing, and Bi's in Bi₂Se₃ by over half."], "caution": "The crystal's structure or ground state is in some doubt; see the notes after the results.", "values": {"sites": {"Cs": {"Vzz_1e21_V_per_m2": -6.92, "asymmetry": 0.76, "isotope": "133Cs", "quadrupole_coupling_size_MHz": 0.574, "highest_NQR_line_MHz": 0.115}, "Au": {"Vzz_1e21_V_per_m2": 21.3, "asymmetry": 0.46, "Vzz_axis": "along a", "isotope": "197Au", "quadrupole_coupling_size_MHz": 282, "highest_NQR_line_MHz": 146}, "Se": {"Vzz_1e21_V_per_m2": -38.9, "asymmetry": 0.11}}}, "structure": {"cell": {"a": 6.383, "b": 13.811, "c": 7.354}, "sites": [["Cs", "4c", 0, 0.1548, 0.25], ["Au", "4c", 0, 0.4984, 0.25], ["Se", "8f", 0, 0.3799, 0.5021]], "relaxed_in": "r²SCAN+rVV10", "starting_structure": "a calculated one from the Alexandria database"}, "ground_state": {"method": "r²SCAN+rVV10", "program": "dft", "energy_above_hull_meV_per_atom": 65, "magnetic_order": "none"}, "notes_on_the_results": {"notes": ["By Löwdin's projections in the DFT code, Au's d orbitals hold 9.43 electrons, and dxy + dx²−y² − (dxz + dyz)/2 − dz² is −0.40, with z along the axis of Vzz. These counts move charge from anions to cations, so they compare only between sites with like neighbours, and to about 0.03 electron. A positive imbalance makes Vzz more positive, but uneven p orbitals, which aren't counted, often outweigh it.", "The gradient at Au is less sure than the known error says. Those of linear gold(I) were 11 to 38% too small, and those of square-planar gold(III) up to 1.9 mm/s off, most of all where the measured one is near zero.", "The remaining notes are on the crystal's structure and ground state.", "The crystal lies 65 meV per atom above another structure of this formula, one built by analogy with a form of KAuSe₂, in space group P4/mbm.", "At its size, the gap in r²SCAN+rVV10 is typically 20 to 40% too narrow, by our tests, and can be under half the real one."]}, "run_times": {"this_property": ["r²SCAN+rVV10 single point with electric field gradients (8 atoms, 144 k-points): 26 s on 4 vCPUs (Intel Xeon).", "r²SCAN+rVV10 single point (8 atoms, 144 k-points): 36 s on 4 vCPUs (Intel Xeon).", "Together these used 4.1 vCPU-minutes."]}}